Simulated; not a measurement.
{"formula": "Ba3IrO6", "space_group": "C2/m", "property": "relaxed structure and formation energy", "method": {"name": "r²SCAN", "program": "dft", "known_error": "On oxides and halides in our tests, it missed measured formation enthalpies by 0.07 eV per atom and volumes by 1% on average."}, "notes": ["A learned potential took the relaxation's first steps, and DFT finished it. No distortion of lower symmetry was looked for, except any that an order of spins or orbitals brings, so the crystal may be unstable against one.", "The values with spin–orbit coupling rest on a further run, with no atom moved and the spins started along c. All the others leave it out.", "The hull is built from a list of measured and predicted phases of these elements, in the same method. Most of those were relaxed by a learned potential and then loosely by DFT, which in a few left the potential's cell as it was.", "In our tests the cohesive energies of 22 transition metals missed by 0.4 eV per atom on average, and a compound carries its elements' errors in proportion.", "A label such as Ba1 counts that element's sites, in the structure's order.", "The formation energy is relative to bcc Ba, fcc Ir and O₂ molecules.", "Our list of phases has no other structure of this formula, so none was compared.", "Its gap is called direct or indirect in the zone of the magnetic cell, which is twice as large as the crystal's primitive cell and folds its bands.", "With spin–orbit coupling a gap in r²SCAN is usually too narrow, so it needn't be nearer the real one than the gap without.", "The magnetic orders were compared without spin–orbit coupling, which is strong on Ir, and can change which is lowest.", "r²SCAN can choose the wrong magnetic order, or give one to a crystal that really has none."], "caution": "Some of these results are doubtful; see the notes after them.", "values": {"formation_energy_eV_per_atom": -2.226, "energy_above_hull_meV_per_atom": 0, "cohesive_energy_eV_per_atom": 5.25, "band_gap_eV": 0.81, "gap_is_direct": false, "least_direct_gap_eV": 0.88, "density_g_per_cm3": 6.91, "volume_Å3_per_atom": 16.82, "magnetic_order": "antiferromagnetic", "kind_of_order_is_decided_in_this_method": true, "net_moment_μB_per_formula_unit": 0.0, "formation_energy_with_spin_orbit_eV_per_atom": -2.234, "band_gap_with_spin_orbit_eV": 0.68, "dimensions_of_bonding": 3, "is_polar": false, "nearest_neighbours_Å": {"Ir–O": 1.94, "Ba–O": 2.55}, "neighbours": {"Ba1": "6 O (4 at 2.55 and 2 at 2.59 Å) [BaO₆ octahedron, angles 82 to 98°]", "Ba2": "9 O at 2.70 to 3.32 Å [3 more O at 3.63 to 3.71 Å]", "Ir": "6 O at 1.94 Å [IrO₆ octahedron]", "O1": "1 Ir at 1.94 Å and 4 Ba (1 at 2.59, 1 at 2.76 and 2 at 3.12 Å)", "O2": "1 Ir at 1.94 Å and 4 Ba (3 at 2.55 to 2.79 and 1 at 3.32 Å)"}, "shortest_distances_of_other_pairs_Å": {"Ba–Ir": 3.7, "Ba–Ba": 3.77}, "lowest_mixture_of_other_formulas": [{"formula": "Ba11Ir4O24", "space_group": "I4_1/a", "share_of_atoms": 0.78, "formation_energy_eV_per_atom": -2.172, "structure_is_by_analogy": true}, {"formula": "Ba4IrO6", "space_group": "R-3c", "share_of_atoms": 0.22, "formation_energy_eV_per_atom": -2.383, "structure_is_from": "the Materials Project"}], "energy_above_that_mixture_meV_per_atom": -8}, "structure": {"cell": {"a": 10.491, "b": 6.074, "c": 6.325, "beta": 123.43}, "sites": [["Ba", "2a", 0, 0, 0], ["Ba", "4i", 0.2413, 0, 0.727], ["Ir", "2d", 0, 0.5, 0.5], ["O", "4i", 0.2924, 0, 0.2045], ["O", "8j", 0.054, 0.2756, 0.3451]], "relaxed_in": "r²SCAN", "before_relaxation": {"source": "a calculated one from the Open Quantum Materials Database", "space_group": "C2/m", "cell": {"a": 10.516, "b": 6.11, "c": 6.334, "beta": 123.29}, "sites": [["Ba", "2a", 0, 0, 0], ["Ba", "4i", 0.2415, 0, 0.725], ["Ir", "2d", 0, 0.5, 0.5], ["O", "4i", 0.2918, 0, 0.2009], ["O", "8j", 0.0556, 0.2747, 0.345]]}}, "notes_on_the_results": {"notes": ["In a separate calculation of its elastic constants at 0 K, a strain lowered the structure's energy, so it came out mechanically unstable. These values are for it undistorted.", "The relaxed crystal is itself among the listed phases, one from OQMD.", "Without a U, the gap in r²SCAN of a compound with moments on an open d shell can be several times too narrow."]}, "run_times": {"relaxation_and_ground_state": ["The learned potential PET-MAD, first guess at the structure, which DFT may not use (10 atoms): 12 s on 4 vCPUs (AMD EPYC).", "r²SCAN single point, 7 runs: from 9 s (10 atoms, 5×5×5 k-mesh, light settings) to 46 s (20 atoms, 36 k-points, spin-polarised) on 4 vCPUs, summing to 3.0 min.", "r²SCAN single point, 7 runs (spin-polarised): from 17 s to 39 s (both of those: 20 atoms, 64 k-points, light settings) on 16 vCPUs, summing to 3.0 min.", "r²SCAN relaxation (10 atoms, 5×5×5 k-mesh, spin-polarised, 7 steps): 44 s on 16 vCPUs (Intel Xeon).", "r²SCAN single point with band energies, 3 runs (20 atoms, 108 k-points, spin-polarised): from 41 s (bands at 10 k-points) to 61 s (bands at 51 k-points) on 16 vCPUs, summing to 2.4 min.", "r²SCAN+SOC single point with band energies, 2 runs (20 atoms, 36 k-points): 95 s (bands at 13 k-points) and 5.9 min (with a search for the band edges) on 16 vCPUs (AMD EPYC).", "Together these used 3.9 vCPU-hours."]}}